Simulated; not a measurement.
{"material": "amorphous SiO₂/largely crystalline HfO₂ with an oxide layer of 50% B and 50% Lu", "family": "dipole layers between amorphous silica and largely crystalline hafnia", "design": {"dopant": "B", "codopant": "Lu", "share": 50}, "added_cations_1e14_per_cm2": {"B": 3.63, "Lu": 3.63}, "method": "Learned potentials made this structure. NEP89 quenched the two films, and PET-MAD relaxed them, and then, with every mass set to 25 u, melted the middle of the stack at 5000 K, held it at 3200 K for 4.5 ps, cooled it to 1400 K in 9 ps and then to 100 K, and relaxed it. r²SCAN at 500 eV (PAW, Γ point, dipole correction) then relaxed it for up to 12 steps, towards 0.12 eV/Å. Atoms tagged 0 stayed where the potentials put them, and those tagged 2 moved as one body. The undoped stacks' and crystalline oxides' values were calculated beforehand in the DFT code, with the same PAW files. A threshold shift is the vacuum step of a blank, which is the same stack with a layer of HfO₂, less this stack's.", "check_against_measurements": "This method missed its check: for six elements, differences between mean shifts were 0.32 V off, where 0.25 was allowed and predicting no change gives 0.44. That supports a large change's direction, and not its size. The other quantities are unchecked. No measured shift was compared for B. No measured shift was compared for Lu.", "limits": "There is no silicon channel, gate metal or fixed charge, and the layer was put at the interface by hand. The potentials have no explicit long-range electrostatics. PET-MAD's energies favour large dipoles more than r²SCAN's do, so it probably exaggerates differences between layers. The slab's free faces can set its gap. The melt's height is fixed by an assumed volume for each oxide, which the added thickness mostly repeats.", "note": "This is one small glass. Its step scatters from glass to glass by 0.6 to 1.2 V, depending on the layer, so only the mean of many is a prediction. A state's shares are as the DFT code divides it among the atoms, and another division would give other shares.", "zero_of_the_shifts": "The blank only adds HfO₂ to HfO₂, which should shift nothing, yet its vacuum step lies 0.26 ± 0.05 V from that of the stack with no layer, for an unknown cause. So the zero of these shifts is unsure by about that much, and those from the blank were mostly more negative than the measured ones. This layer's mean shift is negative from the blank and positive from the stack with no layer, so the calculation doesn't show which way it moves a threshold.", "threshold_shift_of_all_cells_V": {"mean": -0.141, "standard_error": 0.079, "cells": 125, "mean_from_the_stack_with_no_layer": 0.133}, "r2SCAN": {"vacuum_step_hafnia_less_silica_eV": -3.217, "slab_gap_eV": 2.959, "highest_filled_state_shares": {"O": 0.95, "Si": 0.04, "Hf": 0.0, "B": 0.0, "Lu": 0.02}, "lowest_empty_state_shares": {"O": 0.39, "Si": 0.0, "Hf": 0.61, "B": 0.0, "Lu": 0.0}, "threshold_shift_V": 1.599, "largest_force_left_eV_per_angstrom": 0.099, "dopants": {"B": {"effective_coordination_number": 2.97, "oxygen_bond_angstrom": 1.377, "share_of_its_oxygens_on_Si": 0.17, "share_of_its_oxygens_on_Hf": 0.67}, "Lu": {"effective_coordination_number": 5.06, "oxygen_bond_angstrom": 2.192, "share_of_its_oxygens_on_Si": 0.38, "share_of_its_oxygens_on_Hf": 0.57}}, "Si_O_Si_bridges": 43, "oxygens_on_one_Si": 10, "O_O_bonds": 0}, "structure_from_the_learned_potentials": {"cell_angstrom": [10.5, 10.5, 29.0], "elements": "O O O O Si O Si O O O O O Si O O Si Si Si O Si Si O O O Si O Si O O Si O O O Si O O O O O Si Si O O Si O O O O O Si Si O O O O O O Si Si O Si O O O Si Si O O Si O O Si O O Hf Hf O O O O O O O O O Hf Hf O Hf O Hf Hf Hf Hf O O Hf O Hf O O O O O O O O Hf Hf O Hf Hf Hf O O O Hf O O O O O O Hf O Hf O O O O O O Hf Hf O O O Hf O O O O Hf Hf O O B O B O O O O Lu O O O B O Lu Lu Lu B O", "tags": "10110000110111101011100100001110110111110001000101110100000011100101001011211212112221121211122221221211121222221122222121121111121221211112221211111111111111111111", "positions_angstrom": [[4.629, 9.774, 11.378], [8.443, 6.073, 7.982], [2.56, 3.412, 15.716], [4.188, 8.455, 16.079], [9.724, 2.888, 8.464], [2.887, 0.908, 8.168], [4.263, 3.494, 7.136], [10.034, 6.24, 5.972], [0.878, 9.025, 10.31], [10.186, 0.628, 11.861], [4.219, 4.968, 6.469], [9.536, 6.653, 10.458], [3.6, 1.792, 9.357], [4.846, 5.676, 10.556], [0.545, 7.358, 12.354], [7.697, 0.242, 5.993], [2.102, 3.501, 11.339], [8.454, 5.959, 6.349], [8.106, 0.444, 13.472], [1.677, 8.123, 11.452], [7.42, 1.806, 12.824], [3.634, 6.554, 8.331], [2.22, 6.694, 6.166], [8.588, 2.654, 12.09], [1.938, 1.7, 7.082], [7.77, 4.581, 5.759], [6.352, 8.117, 6.253], [4.83, 7.526, 6.109], [7.579, 5.091, 10.356], [5.719, 0.23, 10.715], [6.351, 1.269, 11.75], [3.028, 2.708, 6.38], [8.926, 8.843, 9.114], [8.847, 5.509, 9.48], [8.655, 2.882, 7.276], [9.342, 1.887, 9.686], [2.737, 7.274, 10.637], [6.704, 2.791, 13.825], [2.842, 2.146, 10.748], [9.823, 2.083, 11.226], [7.491, 9.409, 8.636], [9.236, 10.458, 5.55], [0.541, 7.594, 8.067], [9.374, 10.138, 12.85], [6.641, 9.567, 5.521], [3.904, 3.24, 8.728], [10.012, 4.357, 9.098], [6.824, 9.804, 10.029], [6.643, 8.289, 7.836], [3.44, 6.005, 9.908], [1.72, 3.133, 14.318], [2.633, 8.84, 12.643], [7.672, 0.173, 7.628], [8.912, 8.811, 12.063], [0.144, 10.117, 7.835], [0.609, 8.67, 5.666], [5.844, 3.1, 6.965], [0.024, 8.908, 8.915], [0.727, 7.261, 6.467], [7.322, 1.73, 5.441], [9.448, 7.257, 11.967], [2.415, 3.746, 12.94], [2.415, 4.77, 10.374], [1.306, 0.767, 5.91], [0.179, 10.134, 6.204], [4.371, 8.894, 12.702], [0.671, 2.4, 7.882], [1.585, 1.548, 14.166], [3.73, 6.478, 6.733], [7.495, 7.1, 5.707], [5.002, 1.062, 9.56], [7.357, 3.101, 6.348], [2.024, 1.676, 18.599], [2.039, 9.067, 19.205], [7.455, 7.052, 23.131], [1.036, 3.377, 19.412], [10.177, 8.789, 19.842], [8.603, 1.802, 23.558], [4.479, 9.952, 13.974], [8.929, 3.553, 21.746], [4.824, 5.309, 19.743], [7.561, 8.942, 19.122], [3.352, 5.298, 23.556], [0.955, 3.549, 21.553], [0.916, 8.801, 23.511], [0.805, 0.165, 19.345], [8.732, 1.853, 17.414], [8.604, 8.8, 23.559], [5.371, 0.003, 15.783], [6.204, 3.554, 21.546], [6.568, 3.295, 15.751], [3.487, 2.324, 17.022], [1.11, 7.228, 19.495], [7.455, 3.552, 23.132], [3.358, 8.805, 23.555], [6.162, 8.803, 23.5], [4.794, 8.804, 22.025], [7.649, 3.704, 17.641], [10.046, 8.802, 22.036], [3.358, 1.802, 23.555], [10.438, 6.992, 17.934], [3.674, 3.552, 21.738], [5.26, 7.571, 12.744], [10.217, 3.453, 17.932], [4.958, 1.975, 15.588], [3.679, 7.052, 21.746], [2.793, 4.271, 18.901], [4.794, 1.804, 22.025], [7.458, 0.051, 23.132], [0.914, 1.803, 23.513], [10.046, 1.803, 22.038], [2.208, 3.55, 23.136], [6.304, 0.132, 19.476], [5.102, 8.738, 19.92], [8.927, 7.055, 21.74], [6.158, 5.303, 23.503], [2.208, 7.052, 23.136], [6.205, 7.05, 21.544], [0.957, 7.055, 21.552], [5.377, 7.223, 17.63], [3.678, 0.055, 21.739], [10.33, 1.812, 20.009], [0.001, 5.284, 19.824], [2.213, 0.052, 23.137], [5.15, 3.374, 17.63], [6.514, 7.121, 19.292], [2.975, 6.623, 18.926], [5.29, 10.313, 17.823], [5.119, 1.805, 19.928], [0.91, 5.306, 23.504], [9.836, 0.126, 17.892], [8.6, 5.305, 23.555], [4.792, 5.302, 22.027], [6.297, 3.466, 19.272], [6.162, 1.805, 23.499], [6.485, 8.364, 15.737], [8.891, 2.905, 15.585], [9.076, 5.227, 18.124], [7.489, 5.294, 19.556], [8.931, 0.052, 21.746], [0.956, 0.051, 21.556], [6.206, 0.051, 21.546], [9.158, 8.585, 17.877], [10.042, 5.305, 22.031], [7.573, 1.699, 19.147], [3.299, 0.376, 16.408], [10.374, 9.092, 15.319], [0.528, 3.125, 11.328], [5.392, 7.889, 16.384], [8.401, 6.5, 12.973], [6.483, 5.171, 15.222], [7.242, 1.044, 16.404], [9.201, 8.561, 15.805], [7.877, 6.716, 15.14], [0.309, 3.938, 14.582], [9.333, 5.216, 15.984], [7.943, 6.914, 17.658], [9.708, 4.008, 15.375], [10.422, 9.684, 14.04], [3.793, 8.77, 18.151], [2.258, 10.175, 14.599], [6.338, 5.838, 11.886], [3.548, 5.382, 19.15], [1.008, 9.134, 16.018]]}, "structure_after_r2SCAN": {"cell_angstrom": [10.5, 10.5, 29.0], "elements": "O O O O Si O Si O O O O O Si O O Si Si Si O Si Si O O O Si O Si O O Si O O O Si O O O O O Si Si O O Si O O O O O Si Si O O O O O O Si Si O Si O O O Si Si O O Si O O Si O O Hf Hf O O O O O O O O O Hf Hf O Hf O Hf Hf Hf Hf O O Hf O Hf O O O O O O O O Hf Hf O Hf Hf Hf O O O Hf O O O O O O Hf O Hf O O O O O O Hf Hf O O O Hf O O O O Hf Hf O O B O B O O O O Lu O O O B O Lu Lu Lu B O", "tags": "10110000110111101011100100001110110111110001000101110100000011100101001011211212112221121211122221221211121222221122222121121111121221211112221211111111111111111111", "positions_angstrom": [[4.537, 9.646, 11.148], [8.443, 6.073, 7.982], [2.474, 3.472, 15.57], [4.047, 8.366, 15.669], [9.724, 2.888, 8.464], [2.887, 0.908, 8.168], [4.263, 3.494, 7.136], [10.034, 6.24, 5.972], [0.873, 9.0, 10.312], [10.16, 0.572, 11.757], [4.219, 4.968, 6.469], [9.547, 6.638, 10.397], [3.621, 1.78, 9.326], [4.767, 5.533, 10.551], [0.503, 7.316, 12.335], [7.697, 0.242, 5.993], [2.088, 3.458, 11.245], [8.454, 5.959, 6.349], [8.074, 0.444, 13.371], [1.64, 8.045, 11.41], [7.366, 1.773, 12.672], [3.634, 6.554, 8.331], [2.22, 6.694, 6.166], [8.538, 2.6, 11.947], [1.938, 1.7, 7.082], [7.77, 4.581, 5.759], [6.352, 8.117, 6.253], [4.83, 7.526, 6.109], [7.572, 5.062, 10.333], [5.662, 0.16, 10.628], [6.215, 1.154, 11.749], [3.028, 2.708, 6.38], [8.928, 8.84, 9.119], [8.837, 5.49, 9.453], [8.655, 2.882, 7.276], [9.33, 1.836, 9.622], [2.694, 7.176, 10.627], [6.633, 2.861, 13.564], [2.865, 2.102, 10.725], [9.811, 2.031, 11.144], [7.491, 9.409, 8.636], [9.236, 10.458, 5.55], [0.541, 7.594, 8.067], [9.335, 10.119, 12.75], [6.641, 9.567, 5.521], [3.904, 3.24, 8.728], [10.012, 4.357, 9.098], [6.856, 9.792, 10.043], [6.643, 8.289, 7.836], [3.396, 5.932, 9.859], [1.678, 3.151, 14.159], [2.618, 8.767, 12.57], [7.672, 0.173, 7.628], [8.861, 8.76, 12.043], [0.144, 10.117, 7.835], [0.609, 8.67, 5.666], [5.844, 3.1, 6.965], [0.024, 8.908, 8.915], [0.727, 7.261, 6.467], [7.322, 1.73, 5.441], [9.42, 7.22, 11.893], [2.436, 3.746, 12.827], [2.332, 4.711, 10.254], [1.306, 0.767, 5.91], [0.179, 10.134, 6.204], [4.343, 8.831, 12.527], [0.671, 2.4, 7.882], [1.553, 1.558, 14.082], [3.73, 6.478, 6.733], [7.495, 7.1, 5.707], [5.032, 1.055, 9.479], [7.357, 3.101, 6.348], [1.929, 1.628, 18.25], [1.969, 9.023, 18.884], [7.382, 7.0, 22.752], [0.956, 3.336, 19.034], [10.105, 8.744, 19.483], [8.53, 1.75, 23.18], [4.482, 9.991, 13.705], [8.856, 3.502, 21.367], [4.741, 5.282, 19.374], [7.481, 8.892, 18.832], [3.279, 5.247, 23.177], [0.882, 3.498, 21.174], [0.843, 8.75, 23.132], [0.728, 0.127, 18.956], [8.663, 1.834, 17.035], [8.531, 8.748, 23.18], [5.36, 0.038, 15.461], [6.13, 3.502, 21.167], [6.446, 3.377, 15.453], [3.443, 2.323, 16.766], [1.052, 7.185, 19.122], [7.382, 3.5, 22.753], [3.285, 8.754, 23.176], [6.089, 8.752, 23.121], [4.721, 8.752, 21.646], [7.579, 3.675, 17.306], [9.973, 8.751, 21.658], [3.284, 1.751, 23.176], [10.333, 6.939, 17.614], [3.601, 3.5, 21.359], [5.251, 7.53, 12.64], [10.14, 3.43, 17.573], [4.869, 2.006, 15.294], [3.606, 7.001, 21.367], [2.755, 4.175, 18.532], [4.721, 1.752, 21.646], [7.385, -0.001, 22.753], [0.84, 1.752, 23.134], [9.973, 1.751, 21.659], [2.135, 3.499, 22.756], [6.261, 0.09, 19.111], [4.993, 8.683, 19.551], [8.854, 7.004, 21.361], [6.085, 5.251, 23.124], [2.135, 7.0, 22.757], [6.132, 6.999, 21.165], [0.884, 7.003, 21.173], [5.275, 7.202, 17.245], [3.605, 0.003, 21.36], [10.256, 1.769, 19.636], [-0.056, 5.231, 19.473], [2.14, -0.0, 22.758], [5.099, 3.414, 17.31], [6.389, 7.083, 18.907], [2.875, 6.54, 18.519], [5.301, 10.213, 17.474], [5.034, 1.756, 19.548], [0.837, 5.255, 23.125], [9.728, 0.087, 17.549], [8.527, 5.253, 23.176], [4.718, 5.25, 21.648], [6.248, 3.427, 18.928], [6.089, 1.753, 23.12], [6.389, 8.422, 15.436], [8.812, 2.905, 15.246], [8.997, 5.202, 17.788], [7.408, 5.262, 19.218], [8.858, 0.0, 21.367], [0.883, -0.001, 21.177], [6.132, -0.0, 21.167], [9.075, 8.552, 17.591], [9.969, 5.254, 21.652], [7.505, 1.667, 18.795], [3.3, 0.329, 16.202], [10.379, 9.046, 15.136], [0.523, 3.051, 11.292], [5.272, 7.88, 16.0], [8.37, 6.423, 12.852], [6.356, 5.225, 14.85], [7.165, 1.044, 16.068], [9.178, 8.504, 15.536], [7.781, 6.768, 14.9], [0.26, 3.958, 14.34], [9.211, 5.21, 15.677], [7.843, 6.893, 17.334], [9.625, 4.012, 15.069], [10.436, 9.719, 13.914], [3.687, 8.778, 17.734], [2.24, 10.144, 14.407], [6.275, 5.677, 11.873], [3.475, 5.318, 18.758], [0.99, 9.068, 15.878]]}, "run_times": ["melt and quench of 2 cells with the learned potential PET-MAD, 64 runs (164 atoms): 3,859 to 5,714 s each on 4 vCPUs (AMD EPYC, Intel Xeon).", "r²SCAN relaxation, 127 runs (164 atoms): 118 to 786 s each on 16 vCPUs (AMD EPYC, Intel Xeon).", "HSE06 single point, 4 runs (164 atoms): 453 to 815 s each on 16 vCPUs (AMD EPYC, Intel Xeon)."]}